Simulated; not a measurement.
{"formula": "Tl6PbBr8", "space_group": "R-3", "property": "refractive index and optical absorption", "method": {"name": "r²SCAN with spin–orbit coupling, by independent particles, with the shift that would give HSE06's gap without the coupling, and without excitons, local fields or phonons", "program": "dft", "known_error": "In our tests it missed 15 measured gaps of compounds of Tl, Pb or Bi by 0.4 eV on average, mostly too low, and eight refractive indices were 4% too high."}, "notes": ["Each transition is smeared by 0.1 eV, which limits how well an onset is placed.", "In our tests on five halides of Tl or Pb, HSE06's gap with the coupling was 0.4 to 1.0 eV narrower than the measured one.", "The remaining notes are on the crystal's structure and ground state.", "Without spin–orbit coupling, the gap in r²SCAN+rVV10 of a halide of Tl or Pb is typically about 10% too narrow.", "With spin–orbit coupling a gap in r²SCAN+rVV10 is usually too narrow, so it needn't be nearer the real one than the gap without."], "values": {"refractive_index_at_long_wavelengths": 2.27, "electronic_permittivity": 5.15, "refractive_index_at_589_nm": 2.43, "refractive_index_at_589_nm_by_polarisation": {"across c": 2.42, "along c": 2.44}, "birefringence_at_long_wavelengths": 0.007, "birefringence_at_589_nm": 0.016, "abbe_number": 9.6, "onset_of_direct_absorption_at_1_per_μm_eV": 3.15, "onset_above_band_gap_eV": 0.01, "onset_of_direct_absorption_at_10_per_μm_eV": 3.25, "direct_absorption_at_589_nm_per_μm": 0, "efficiency_of_an_ideal_solar_cell_0.5_μm_thick_by_direct_absorption_percent": 3.1}, "structure": {"cell": {"a": 9.736, "c": 19.26}, "sites": [["Tl", "18f", 0.0141, 0.401, 0.9226], ["Pb", "3a", 0, 0, 0], ["Br", "6c", 0, 0, 0.3332], ["Br", "18f", 0.0042, 0.2565, 0.0884]], "relaxed_in": "r²SCAN+rVV10", "starting_structure": "a calculated one from the Alexandria database"}, "ground_state": {"method": "r²SCAN+rVV10", "program": "dft", "energy_above_hull_meV_per_atom": 36, "magnetic_order": "none"}, "notes_on_the_results": {"notes": ["Every transition is moved up by 0.35 eV, which without the coupling would make the least direct gap 3.65 eV, as in HSE06. The coupling narrows r²SCAN's least direct gap by 0.50 eV, to 2.80 eV, which the shift makes 3.15 eV. It narrows r²SCAN's band gap by 0.48 eV, and the same change turns the 3.62 eV in HSE06 into 3.14 eV.", "Up to 10 eV, the mean ε₂, smoothed by 0.1 eV, has a peak of 8.0 at 4.9 eV.", "Sunlight (AM1.5G) offers 1.2 mA/cm² above the band gap of 3.14 eV, of which a film 500 nm thick on a mirror, with no reflection at its front, absorbs 1.2. With only the radiative loss of a perfect absorber with that gap, a film's efficiency would be 3.1%.", "Without the coupling, by the same functional and shift, absorption would reach 1 per μm at 3.65 eV, which is 0.03 eV above its band gap of 3.62 eV; the index at 589 nm would be 2.34; the Abbe number would be 13.1; a film's efficiency would be 0.7%."]}, "run_times": {"this_property": ["r²SCAN single point, 2 runs (15 atoms): 9 s (3×3×3 k-mesh) and 13 s (80 k-points) on 4 vCPUs.", "r²SCAN single point with band energies, 3 runs (15 atoms, 3×3×3 k-mesh): from 13 s (bands at 44 k-points) to 25 s (bands at 60 k-points) on 4 vCPUs, summing to 63 s.", "HSE06 single point with band energies (15 atoms, 16 k-points, bands at 5 k-points): 24 s on 16 vCPUs (AMD EPYC).", "r²SCAN+SOC single point with band energies (15 atoms, 3×3×3 k-mesh, with a search for the band edges over many further k-points): 4 s on one H100 GPU.", "r²SCAN+SOC single point with independent-particle optics (15 atoms, 3×3×3 k-mesh, 9×9×9 k-mesh for the optics, 328 bands): 13 min on 16 vCPUs (Intel Xeon).", "r²SCAN single point with independent-particle optics (15 atoms, 3×3×3 k-mesh, 9×9×9 k-mesh for the optics, 164 bands): 57 s on 16 vCPUs (Intel Xeon).", "r²SCAN single point with independent-particle optics (15 atoms, 50 k-points, 164 bands, k·p interpolation between the k-points): 1.9 min on 4 vCPUs (Intel Xeon).", "Together these used 4.0 vCPU-hours and 4 s of an H100."]}}